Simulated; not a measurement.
{"formula": "Ba2HfO4", "space_group": "I4/mmm", "property": "doping limits", "method": {"name": "r²SCAN supercells of the charged native defects, at one k-point, corrected for their size, and set against HSE06's band edges", "program": "VASP 6.6.1, with our DFT code for the band edges and the permittivity, and pydefect 0.10.1 for the correction", "known_error": "Where two crystals' limits differed by 0.75 eV or more, the one with the lower value had reached the higher measured carrier density in 26 of 26 p-type pairs, mostly against three oxides, and 36 of 47 n-type ones, and in wide gaps the limits can be too hopeful by 0.7 eV or more."}, "notes": ["The limits are from vacancies of Ba, Hf and O; interstitial Ba, Hf and O; the antisites O on Ba, O on Hf, Ba on O, Hf on O, Hf on Ba and Ba on Hf. Net charges are in brackets, with any spin. With its electrons paired, each is taken at its usual charges, or, if it has none, at growing charges of both signs, up to one that is too great for it, and beyond 4 only as far as its ions' full charges lead. Unpaired electrons are tried where one of those states has a level for them. A listed state needn't be the defect's stable one anywhere in the gap, and at a high charge may include carriers that the host traps beside it. The supercell has 63 atoms, and its images lie 11.1 Å apart. There, at one mean-value k-point, away from Γ, VASP relaxed 79 defect structures with PBEsol, and then, with r²SCAN, each defect's best at each charge that it held. A relaxation stops, often at its first step in the second functional, once it is predicted to gain under 4 meV more in the first or 8 meV in the second, and that gain is counted. One that runs out of steps may have up to 50 meV left. The size correction (after Kumagai and Oba) uses a static permittivity of 19 to 34 by axis.", "A limit is the Fermi level at which the first of these native defects costs nothing, and says nothing of whether a dopant dissolves or is shallow.", "The remaining notes are on the crystal's structure and ground state.", "The gap in r²SCAN is typically 20 to 30% too narrow, by our tests."], "values": {"host_band_gap_eV": 4.85, "p_type_limit_above_valence_band_eV": 0.69, "n_type_limit_below_conduction_band_eV": -0.28, "growth_for_these_limits": "the best for each doping"}, "structure": {"cell": {"a": 4.166, "c": 13.482}, "sites": [["Ba", "4e", 0, 0, 0.3524], ["Hf", "2a", 0, 0, 0], ["O", "4c", 0, 0.5, 0], ["O", "4e", 0, 0, 0.1561]], "relaxed_in": "r²SCAN", "starting_structure": "a calculated one from the Materials Project"}, "ground_state": {"method": "r²SCAN", "program": "our DFT code", "energy_above_hull_meV_per_atom": 0, "magnetic_order": "none"}, "notes_on_the_results": {"notes": ["Aligned by the mean electrostatic potential, HSE06's valence-band top lies 0.73 eV below r²SCAN's, and its conduction-band bottom 0.28 eV above r²SCAN's, whose gap is 3.84 eV with the supercell's settings. These values leave out spin–orbit coupling, which hardly changes the ground state's gap. HSE06 can make a gap this wide too narrow, and both limits too hopeful. In our tests the limits were up to 0.7 eV too hopeful in main-group oxides and nitrides, and the gaps fell shortest in salts, while those of titanates and a tantalate were about right. The chemical potentials are bounded by the crystal's competing phases, calculated in our DFT code with r²SCAN at 0 K, and by O₂ at 1000 K and 1 bar, with free energies from CODATA and the NIST-JANAF tables. Any lower form of its own formula is ignored.", "p-type limit: 0.69 eV, counted from the valence-band top into the gap. With the Fermi level there, the O vacancy (2+) costs nothing. This is in the growth that favours p-type doping most, with chemical potentials, counted from the elements at 0 K, of −4.55 eV for Ba, −10.44 eV for Hf and −1.10 eV for O, in equilibrium with O₂ gas at 1000 K and 1 bar and solid Ba₃Hf₂O₇ from the Materials Project.", "In that growth, with the Fermi level at the valence-band top, the formation energies, in the order in which the donors would pin it, are −1.38 eV for the O vacancy (2+), −0.07 eV for Hf on O (6+), 0.17 eV for Hf on Ba (2+), 0.49 eV for interstitial Hf (4+), 1.74 eV for Ba on O (4+), 2.82 eV for Hf on O (5+, spin 1/2), 2.31 eV for interstitial Ba (2+), 4.02 eV for Ba on O (3+, spin 1/2), 1.41 eV for the O vacancy (+, spin 1/2), 5.96 eV for Hf on O (4+), 10.03 eV for Hf on O (3+, spin 1/2), 7.65 eV for Ba on O (2+, spin 1), 6.71 eV for interstitial Ba (+, spin 1/2), 6.94 eV for O on Hf (+, spin 1/2), 14.38 eV for Hf on O (2+) and 12.13 eV for Ba on O (+, spin 3/2). Around the O vacancy (2+), its nearest Hf (at first 2.10 Å away) moves about 0.2 Å outwards.", "n-type limit: −0.28 eV, counted from the conduction-band bottom into the gap, and so inside the band. Only with the Fermi level there would the Ba vacancy (2−) cost nothing. In a gap this wide, the error in that edge leaves it open whether n-type doping is hindered. This is in the growth that favours n-type doping most, with chemical potentials, counted from the elements at 0 K, of 0.00 eV for Ba, −1.33 eV for Hf and −5.65 eV for O, in equilibrium with elemental Ba and solid Ba₃Hf₂O₇ from the Materials Project.", "In that growth, with the Fermi level at the conduction-band bottom, the formation energies, in the order in which the acceptors would pin it, are 0.56 eV for the Ba vacancy (2−), 1.53 eV for the Hf vacancy (4−), 3.74 eV for O on Hf (6−), 1.36 eV for interstitial O (2−), 3.23 eV for O on Ba (4−), 5.81 eV for O on Hf (5−, spin 1/2), 4.66 eV for the Hf vacancy (3−, spin 1/2), 3.35 eV for Ba on Hf (2−), 5.14 eV for O on Ba (3−, spin 1/2), 8.36 eV for O on Hf (4−), 9.83 eV for Hf on O (4−), 10.18 eV for Ba on O (4−), 9.61 eV for Hf on O (3−, spin 1/2), 10.22 eV for O on Hf (3−, spin 1/2), 6.86 eV for O on Ba (2−), 4.08 eV for interstitial O (−, spin 1/2), 8.77 eV for Ba on O (2−), 9.83 eV for Hf on O (2−, spin 1), 6.50 eV for Ba on Hf (−, spin 1/2), 13.93 eV for O on Hf (2−), 8.63 eV for Ba on O (−, spin 1/2), 9.66 eV for Hf on O (−, spin 1/2), 9.79 eV for O on Ba (−, spin 1/2) and 17.19 eV for O on Hf (−, spin 1/2). Where a defect costs more at a greater charge, by these energies it never takes that charge with the Fermi level in the gap. Around the Ba vacancy (2−), its 9 nearest O (at first 2.65 to 2.95 Å away) move by up to 0.3 Å outwards.", "O on Ba (2+), O on Ba (+) and O on Hf (2+) are left out, since each doesn't hold that charge here, and takes electrons from the valence band or from distant atoms. Ba on O (3−) is left out, since it doesn't hold that charge here, and gives electrons to the conduction band or to distant atoms. Whether a defect holds a charge was tested only in PBEsol or r²SCAN, so a state that is left out might be held with the Fermi level between r²SCAN's band edge and HSE06's. Both limits lie beyond r²SCAN's own band edges, so such a state could pin the Fermi level sooner. A hole or an electron in a wide orbital that is made of a band's own states is taken to move with that band's edge from r²SCAN to HSE06. The formation energies above include that change, which is 0.73 eV for O on Hf (+, spin 1/2), 0.56 eV for Ba on O (2−), 1.13 eV for Ba on O (4−) and 0.56 eV for Ba on O (−, spin 1/2)."]}, "run_times": {"this_property": ["Our DFT code, r²SCAN single point (7 atoms, 72 k-points): 5 s on 4 vCPUs (AMD EPYC).", "Our DFT code, HSE06 single point with band energies (7 atoms, 75 k-points, bands at 6 k-points): 46 s on 16 vCPUs (AMD EPYC).", "Our DFT code, r²SCAN single point with band energies (7 atoms, 147 k-points, bands at 4 k-points): 6 s on 4 vCPUs (AMD EPYC).", "Our DFT code, r²SCAN DFPT Γ-point phonons, permittivity and Born charges with their ground state (7 atoms, 72 k-points, further k-points of its own for the field's response): 35 s on 4 vCPUs (AMD EPYC).", "pydefect, finite-size charge corrections, 123 runs: 2 to 3 s each on 4 vCPUs, summing to 4.7 min.", "Its runs, timed or not, include those on the perfect crystal, and any on an element, but not those behind its hull of competing phases."]}}